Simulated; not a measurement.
{"formula": "CaCo(CO3)2", "space_group": "R-3", "property": "lattice thermal conductivity", "of": {"temperature_K": 300}, "method": {"name": "the phonons' Boltzmann equation with three-phonon, four-phonon and isotope scattering but none by spins, and wave-like tunnelling between branches, on forces from r²SCAN+U", "program": "The DFT code, phono3py 4.13 and FourPhonon 1.3, with our own scripts for the force constants", "known_error": "In our test of r²SCAN near 300 K on 44 crystals that are bonded in three dimensions, it lay typically 13% above single crystals' measured values and 50% above polycrystals', and one in ten was off by a factor of 2. None of those was a metal or a magnet, or held hydrogen."}, "notes": ["The crystal is taken as perfectly ordered, and any mixing of its elements on one kind of site, as in a solid solution, would usually lower the conductivity, and greatly if their masses differ widely.", "The conductivity is a mean over directions, for the perfect lattice as it is at 0 K, whether or not that survives to this temperature.", "The force constants were fitted to the forces in 70 randomly displaced supercells, with Born charges found by perturbation theory with PBEsol+U, on the crystal as relaxed in that, with a U of 3.32 eV on Co.", "The strongest bonds set the cubic forces' share, which says little of a loosely held atom.", "The carriers' medians are weighted by the heat that each mode carries, and that of the free path needn't be the product of the other two. These medians follow whichever modes still carry the heat, so more scattering can raise them.", "Branches are counted from the lowest at each wavevector.", "The phonons' mesh has 1,089 wavevectors, and a listed mode's share of the heat is that of all its equivalent wavevectors together. The modes nearest Γ also stand for the longer waves that the mesh misses, so their shares, and those of the lowest frequencies, depend on the mesh.", "Tunnelling between branches is in the conductivity, and is left out of the shares of the heat and of the medians.", "The heat capacity and the diffusivity too are the vibrations' alone.", "Wavevectors q are in the reciprocal axes of the conventional cell.", "The remaining notes are on the crystal's structure and ground state.", "In our tests on oxides, the gap in r²SCAN with a U missed measured ones by 0.5 eV on average, and was about as often too wide as too narrow.", "r²SCAN+U can choose the wrong magnetic order, or give one to a crystal that really has none."], "values": {"conductivity_W_per_m_K": 5.6, "conductivity_by_axis_W_per_m_K": {"a": 6.0, "b": 6.0, "c": 5.0}, "isotopically_pure_conductivity_W_per_m_K": 5.6, "conductivity_in_100_nm_grains_W_per_m_K": 4.3, "conductivity_by_axis_within_one_100_nm_grain_W_per_m_K": {"a": 4.7, "b": 4.7, "c": 3.5}, "frequency_below_which_heat_is_carried_in_100_nm_grains_cm-1": {"50%": 96, "90%": 217}, "percent_of_heat_by_the_lowest_three_branches_in_100_nm_grains": 71, "lattice_thermal_diffusivity_mm2_per_s": 2.3, "isochoric_heat_capacity_MJ_per_m3_K": 2.43, "heat_carriers": {"median_free_path_nm": 17, "median_speed_km_per_s": 3.5, "median_lifetime_ps": 4.3, "percent_of_heat_capacity_that_carries_half_the_heat": 1.3}, "frequency_below_which_heat_is_carried_cm-1": {"50%": 82, "90%": 201}, "percent_of_heat_by_frequency_cm-1": {"0 to 25": 3, "25 to 50": 20, "50 to 75": 23, "75 to 100": 16, "100 to 125": 12, "125 to 150": 7, "150 to 175": 5, "175 to 200": 4, "200 to 225": 4, "225 to 250": 2, "over 250": 4}, "percent_of_heat_by_branch": {"1": 23, "2": 29, "3": 26, "4": 4, "5": 2, "6": 3, "7 to 30": 13}, "modes_that_carry_the_most_heat": [{"branch": 3, "at": "q = (1/11, 0, 0)", "equivalent_wavevectors": 6, "frequency_cm-1": 56, "speed_km_per_s": 7.7, "lifetime_ps": 12, "percent_of_heat": 5.0}, {"branch": 2, "at": "q = (1/11, 0, 0)", "equivalent_wavevectors": 6, "frequency_cm-1": 32, "speed_km_per_s": 4.9, "lifetime_ps": 27, "percent_of_heat": 4.6}, {"branch": 3, "at": "q = (0, 0, 1/3)", "equivalent_wavevectors": 2, "frequency_cm-1": 41, "speed_km_per_s": 5.8, "lifetime_ps": 48, "percent_of_heat": 4.0}, {"branch": 3, "at": "q = (0, 1/11, 1/3)", "equivalent_wavevectors": 6, "frequency_cm-1": 64, "speed_km_per_s": 6.5, "lifetime_ps": 10, "percent_of_heat": 2.6}, {"branch": 2, "at": "q = (1/11, 0, 1/3)", "equivalent_wavevectors": 6, "frequency_cm-1": 33, "speed_km_per_s": 3.5, "lifetime_ps": 34, "percent_of_heat": 2.5}, {"branch": 1, "at": "q = (1/11, 0, 0)", "equivalent_wavevectors": 6, "frequency_cm-1": 22, "speed_km_per_s": 3.9, "lifetime_ps": 20, "percent_of_heat": 2.1}, {"branch": 1, "at": "q = (0, 1/11, 1/3)", "equivalent_wavevectors": 6, "frequency_cm-1": 36, "speed_km_per_s": 3.9, "lifetime_ps": 20, "percent_of_heat": 1.9}, {"branch": 3, "at": "q = (1/11, 0, 1/3)", "equivalent_wavevectors": 6, "frequency_cm-1": 73, "speed_km_per_s": 7.2, "lifetime_ps": 5.8, "percent_of_heat": 1.8}], "heat_capacity_weighted_anharmonic_linewidth_percent_of_frequency": 2.0, "cubic_forces_at_classical_thermal_displacements_percent_of_harmonic": 13, "four_phonon_percent_of_heat_carrying_phonons_scattering": 11, "tunnelling_percent_of_conductivity": 6}, "structure": {"cell": {"a": 4.83, "c": 15.932}, "sites": [["Ca", "3a", 0, 0, 0], ["Co", "3b", 0, 0, 0.5], ["C", "6c", 0, 0, 0.2423], ["O", "18f", 0.0244, 0.2775, 0.2434]], "relaxed_in": "r²SCAN+U (U = 2.3 eV on Co)", "starting_structure": "a calculated one from the Alexandria database"}, "ground_state": {"method": "r²SCAN+U", "program": "dft", "energy_above_hull_meV_per_atom": 3, "magnetic_order": "antiferromagnetic"}, "notes_on_the_results": {"notes": ["The forces are those of the antiferromagnetic state that was calculated, at 0 K. Its spins or orbitals then have less symmetry than the crystal, so the fit averages the force constants over their domains, and misses the harmonic forces by 1.0%. Heat that the spins carry is left out, and so is their scattering of phonons. That scattering would lower the lattice's part, above all where the spins are disordered. In our test at 300 K, MnF₂, MnO and MnTe, and NiO and Fe₂O₃ with a U, came out at 0.7 to 1.4 times their measured conductivities, but Cr₂O₃ at 3.4 times.", "The conductivity would be 13% higher without four-phonon scattering, and 1% higher in the relaxation-time approximation.", "Our own correction for the longest sound waves, which phono3py's mesh samples poorly, gives 12% of the conductivity.", "The grains' walls are taken to scatter every phonon. The conductivity in grains includes 0.36 W/(m K) of tunnelling, which was calculated again with the walls' scattering added to the modes' widths. The values by axis within one grain include tunnelling.", "Tunnelling isn't calculated again for the mean values without four-phonon scattering and with one isotope of each element, but is held at 0.36 W/(m K).", "By the fitted force constants, the lowest optical mode at Γ is 144 cm⁻¹, with 63% of its kinetic energy on O and 30% on Ca; and the lowest mode of the waves that double the cell, at q = (0, 1/2, 1), is 78 cm⁻¹, with 36% of its kinetic energy on Co, 31% on O and 28% on Ca. A mode can be low because its atoms are heavy, so these shares needn't show which atom is held most loosely.", "A separate calculation of its harmonic spectrum, by frozen waves, found no imaginary mode at its own wavevectors."]}, "run_times": {"this_property": ["Drawing of randomly displaced supercells: 2 s on 4 vCPUs (AMD EPYC).", "r²SCAN+U single point, 74 runs (spin-polarised): from 19 s (60 atoms, 6 k-points) to 11 min (100 atoms, 2×2×2 k-mesh) on 16 vCPUs (AMD EPYC), summing to 92 min.", "PBEsol+U single point, 4 runs (20 atoms, spin-polarised): from 9 s (24 k-points, light settings) to 17 s (40 k-points) on 4 vCPUs (AMD EPYC), summing to 53 s.", "PBEsol+U single point (20 atoms, 192 k-points, spin-polarised): 21 s on 16 vCPUs (AMD EPYC).", "PBEsol+U search for the lowest filling of the orbitals, 2 runs (20 atoms, 18 k-points, spin-polarised, light settings): 8 to 9 s each on 4 vCPUs (AMD EPYC).", "PBEsol+U relaxation (20 atoms, 40 k-points, spin-polarised, 6 steps): 16 s on 16 vCPUs (AMD EPYC).", "PBEsol+U single point with band energies, 3 runs (20 atoms, 192 k-points, spin-polarised): from 19 s (bands at 15 k-points) to 34 s (bands at 186 k-points) on 16 vCPUs (AMD EPYC), summing to 78 s.", "PBEsol+U DFPT permittivity and Born charges with their ground state (20 atoms, 80 k-points, further k-points of its own for the field's response, spin-polarised): 1.9 min on 16 vCPUs (AMD EPYC).", "phono3py and FourPhonon, phonon Boltzmann transport with three-phonon scattering and randomly sampled four-phonon processes, after a fit of force constants to given forces (10 atoms, 1,089 three-phonon q-points): 3.3 min on 16 vCPUs (AMD EPYC).", "Together these used 27 vCPU-hours."]}}